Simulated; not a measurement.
{"formula": "Ba5AgAu4", "space_group": "P4/mmm", "property": "orbital make-up of the electronic states", "method": {"name": "r²SCAN, with Löwdin's projections of the states", "program": "our DFT code", "known_error": "In our tests on 61 crystals, our DFT code and VASP agreed within 0.05 eV on a centre and 1 point on a share nine times in ten, but another choice of orbitals often changes a share by 10 to 60% of itself, and typically moves a centre by 0.1 eV, or by 0.3 for an early metal's d and 0.7 for a metal's p."}, "notes": ["Our DFT code projects the states on free atoms' orbitals, made orthogonal by Löwdin's method, and our own script averages over energy, so counts and shares are approximate.", "A shell's centre is the mean energy of the middle 80% of its filled states, over all its element's atoms, and its marks are the means around their 10% and 90% points. Its count includes its share of the bonds, so a formally empty shell has one too.", "Energies are from the Fermi level, and states are counted down to −12 eV, or −17 for Ba 5p. A shell may have gaps between its marks, so its centre is a mean and needn't be a level. Weight in a distant band can pull a mark far out, and the centre too.", "Densities of states are of both spins, and are converged to about 5%, except beside narrow peaks and in dips. Those at the Fermi level are averaged over about 0.1 eV, so beside a steep edge they take in its tail.", "The rest of the states lies in shells that aren't named, such as most elements' outer s, or in no orbital, as between the atoms. Most metals' empty p shells aren't projected on, so their neighbours' counts and shares take in part of that weight.", "The empty d shell of Ba is projected on for the shares, and not for the counts.", "The d shell of Ba is wide enough to take in part of the neighbours' states, so its weight at the Fermi level can be too high.", "These states are calculated without spin–orbit coupling, which would split Au 5d and Ba 5p."], "structure": {"cell": {"a": 3.998, "c": 20.025}, "sites": [["Ba", "1a", 0, 0, 0], ["Ba", "2g", 0, 0, 0.1985], ["Ba", "2g", 0, 0, 0.3952], ["Ag", "1d", 0.5, 0.5, 0.5], ["Au", "2h", 0.5, 0.5, 0.0989], ["Au", "2h", 0.5, 0.5, 0.2984]], "relaxed_in": "r²SCAN", "starting_structure": "a calculated one from the Alexandria database"}, "values": {"filled_shells": {"Ba 5p": {"electrons_per_atom": 6.0, "centre_eV": -14.35, "lower_mark_eV": -14.7, "upper_mark_eV": -14.0}, "Ag 4d": {"electrons_per_atom": 9.9, "centre_eV": -4.96, "lower_mark_eV": -5.1, "upper_mark_eV": -4.7}, "Au 5d": {"electrons_per_atom": 9.8, "centre_eV": -4.57, "lower_mark_eV": -4.9, "upper_mark_eV": -4.2}}, "states_at_the_fermi_level_per_eV_per_atom": 0.87, "mean_states_per_eV_per_atom_in_ranges_from_the_fermi_level": {"−1.5 to 0 eV": 0.33, "−0.3 to 0 eV": 0.74, "0 to 0.3 eV": 0.85, "0 to 1.5 eV": 0.91}, "shares_at_the_fermi_level_percent": {"Ba 5d": 66, "Au 5d": 3, "the rest": 31}, "states_at_the_fermi_level_per_eV_per_atom_of_its_element": {"Ba 5d": 1.14, "Ag 4d": 0.037, "Au 5d": 0.057}}, "ground_state": {"method": "r²SCAN", "program": "our DFT code", "energy_above_hull_meV_per_atom": 30, "magnetic_order": "none"}, "notes_on_the_results": {"notes": ["Within 1.5 eV of the Fermi level the density of states, per eV and atom and averaged over about 0.1 eV, is highest (1.64) at +1.45 eV. Within 1.5 eV of the Fermi level it is lowest (0.024) at the lower end of that range."]}, "run_times": {"this_property": ["Our DFT code, r²SCAN single point with density of states, 2 runs (10 atoms, 243 k-points, 1,156-point k-mesh for the density of states): 24 to 30 s each on 16 vCPUs (AMD EPYC).", "Of these, the runs added for the analysis of the shells (methods run: r²SCAN) used 6.4 vCPU-minutes.", "Of these, the runs added for the analysis of the Fermi level (methods run: r²SCAN) used 8.0 vCPU-minutes.", "A calculation may also rest on runs that weren't added for it."]}}